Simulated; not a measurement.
{"formula": "Ba8AgAu2", "space_group": "C2/m", "property": "electric field gradients and quadrupole couplings", "method": {"name": "r²SCAN", "program": "dft", "known_error": "These runs use the DFT code's usual PAW data, as the ground state did."}, "notes": ["The gradients are for atoms at rest. Vzz is the tensor's principal value of largest size. A coupling is the size of eQVzz/h, for the isotope's tabulated quadrupole moment Q (Stone, IAEA, INDC(NDS)-0833, 2021). A site's number counts its element's sites in the structure's order.", "Spin–orbit coupling is left out, which can move the gradients at and beside Au. In our tests it moved some heavy elements' by next to nothing, and Bi's in Bi₂Se₃ by over half.", "The remaining notes are on the crystal's structure and ground state.", "r²SCAN can give a metal moments that are too large, or that the real one lacks, and can choose the wrong order."], "caution": "Some of these results are doubtful; see the notes after them.", "values": {"sites": {"Ba1": {"Vzz_1e21_V_per_m2": -7.57, "asymmetry": 0.3, "isotope": "137Ba", "quadrupole_coupling_size_MHz": 43.2, "highest_NQR_line_MHz": 21.9}, "Ba2": {"Vzz_1e21_V_per_m2": 3.34, "asymmetry": 0.85, "isotope": "137Ba", "quadrupole_coupling_size_MHz": 19.1, "highest_NQR_line_MHz": 10.6}, "Ba3": {"Vzz_1e21_V_per_m2": -1.47, "asymmetry": 0.05, "isotope": "137Ba", "quadrupole_coupling_size_MHz": 8.4, "highest_NQR_line_MHz": 4.2}, "Ba4": {"Vzz_1e21_V_per_m2": -3.47, "asymmetry": 0.11, "isotope": "137Ba", "quadrupole_coupling_size_MHz": 19.8, "highest_NQR_line_MHz": 9.92}, "Ag": {"Vzz_1e21_V_per_m2": -3.92, "asymmetry": 0.88}, "Au": {"Vzz_1e21_V_per_m2": 7.24, "asymmetry": 0.06, "Vzz_axis": "towards a neighbouring Ba", "isotope": "197Au", "quadrupole_coupling_size_MHz": 95.8, "highest_NQR_line_MHz": 47.9}}}, "structure": {"cell": {"a": 21.988, "b": 5.62, "c": 8.048, "beta": 99.57}, "sites": [["Ba", "4i", 0.0855, 0, 0.4102], ["Ba", "4i", 0.1698, 0, 0.9636], ["Ba", "4i", 0.285, 0, 0.6525], ["Ba", "4i", 0.45, 0, 0.1964], ["Ag", "2a", 0, 0, 0], ["Au", "4i", 0.2976, 0, 0.2531]], "relaxed_in": "r²SCAN", "starting_structure": "a calculated one from the Alexandria database"}, "ground_state": {"method": "r²SCAN", "program": "dft", "energy_above_hull_meV_per_atom": null, "magnetic_order": "ferromagnetic", "kind_of_order_is_decided_in_this_method": false}, "notes_on_the_results": {"notes": ["Among the atoms of Au, Vzz lies along 2 different directions.", "The gradient at Au is less sure than the known error says. Those of linear gold(I) were 11 to 38% too small, and those of square-planar gold(III) up to 1.9 mm/s off, most of all where the measured one is near zero.", "At Ba1, Ba2, Ba3, Ba4 and Ag, a coarser mesh of k-points may change the gradient by up to a quarter, or by 0.04 × 10²¹ V/m² where it is small.", "The gradients are those of the magnetic state, whose order, uneven filling of the orbitals or slight distortion can give a site a gradient or an asymmetry that the structure's symmetry forbids. Where it makes a site's atoms differ, the largest is given. Vzz runs from +5.27 to +7.24 at Au, from −7.57 to −7.07 at Ba1, from +2.80 to +3.34 at Ba2, from −1.47 to +1.28 at Ba3 and from −3.47 to −2.49 at Ba4. An NQR line leaves out the hyperfine field of that order, which would split it.", "Where the asymmetry is near 1, Vzz's sign and axis say little.", "The remaining notes are on the crystal's structure and ground state.", "In its magnetic order, a distortion shifts atoms by up to 0.07 Å, which is averaged out in the structure that is given.", "We don't give the energy above the hull, which is in doubt."]}, "run_times": {"this_property": ["r²SCAN single point with electric field gradients (11 atoms, 392 k-points, spin-polarised): 12 min on 16 vCPUs (Intel Xeon).", "r²SCAN single point with electric field gradients on a coarser k-mesh as a check (11 atoms, 200 k-points, spin-polarised): 6.3 min on 16 vCPUs (Intel Xeon).", "Together these used 4.9 vCPU-hours."]}}